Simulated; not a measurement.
{"formula": "SrLaAlO4", "space_group": "I4mm", "property": "band gap", "method": {"name": "HSE06, without phonons or spin–orbit coupling, but for the values that name the coupling", "program": "dft"}, "notes": ["HSE06's band edges were sought on its k-mesh, at points where the ground state's bands lie at or near their edges, and where its own levels pointed to a narrower gap. So a place that symmetry doesn't fix is usually taken from those bands, and is only rough.", "Coordinates of k are in the reciprocal axes of the conventional cell."], "values": {"band_gap_eV": 4.56, "gap_type": "indirect", "valence_top_at": "near k = (0.26, 0, 0)", "conduction_bottom_at": "zone-boundary point k = (0, 0, 1)", "least_direct_gap_eV": 4.77, "least_direct_gap_at": "zone-boundary point k = (0, 0, 1)", "band_gap_with_spin_orbit_eV": 4.54}, "structure": {"cell": {"a": 3.766, "c": 12.512}, "sites": [["Sr", "2a", 0, 0, 0], ["La", "2a", 0, 0, 0.2838], ["Al", "2a", 0, 0, 0.6365], ["O", "2a", 0, 0, 0.4795], ["O", "2a", 0, 0, 0.8028], ["O", "4b", 0, 0.5, 0.1461]], "relaxed_in": "r²SCAN", "starting_structure": "a calculated one from the Materials Project"}, "ground_state": {"method": "r²SCAN", "program": "dft", "energy_above_hull_meV_per_atom": 5, "band_gap_eV": 3.53, "magnetic_order": "none"}, "notes_on_the_results": {"notes": ["The gap with spin–orbit coupling is HSE06's, less the 0.02 eV that the coupling takes from the gap in r²SCAN on this structure.", "The remaining notes are on the crystal's structure and ground state.", "The crystal lies 5 meV per atom above another structure of this formula, one from our own calculations in space group C2/m."], "on_the_method": {"known_error": "In our tests on crystals other than halides to which it gave 4 to 6 eV, HSE06 missed 14 measured band gaps by 0.4 eV on average, nearly always too narrow, and 28 edges of absorption by as much, either way."}}, "run_times": {"this_property": ["HSE06 single point with band energies (7 atoms, 75 k-points, bands at 5 k-points): 11 s on 16 vCPUs (AMD EPYC).", "r²SCAN+SOC single point with band energies (7 atoms, 100 k-points, with a search for the band edges over many further k-points): 10 s on 16 vCPUs (AMD EPYC).", "Together these used 5.6 vCPU-minutes.", "Of these, the runs added for a study of the band edges with spin–orbit coupling (methods run: r²SCAN+SOC) used 2.7 vCPU-minutes.", "A calculation may also rest on runs that weren't added for it."]}}